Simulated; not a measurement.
{"formula": "Na2Y2PaS6", "space_group": "C2/m", "property": "band gap", "method": {"name": "HSE06, without phonons or spin–orbit coupling", "program": "dft", "known_error": "We have no test on such magnets, and in our tests on four magnetic dioxides of actinides HSE06 missed the measured gap by 0.3 eV on average."}, "notes": ["The least direct gap is taken within one spin.", "Spin–orbit coupling, which is left out, splits a partly filled f shell, and may change this gap markedly.", "Coordinates of k are in the reciprocal axes of the conventional cell.", "The remaining notes are on the crystal's structure and ground state.", "Few compounds of Pa have been made, so a missing competing phase is likelier than usual.", "A partly filled 5f shell has several states in r²SCAN, and a calculation can end in one that is up to 0.1 eV per atom above the lowest, with another gap and another ranking of the magnetic orders.", "r²SCAN puts the filled 5f levels of protactinium too high and the empty ones too low, so the real gap may be much wider than r²SCAN's.", "r²SCAN+rVV10 can choose the wrong magnetic order, or give one to a crystal that really has none."], "caution": "The crystal's structure or ground state is in some doubt; see the notes after the results.", "values": {"band_gap_eV": 1.85, "gap_type": "indirect, but nearly direct", "valence_top_at": "zone-boundary point k = (0, 1, 0)", "conduction_bottom_at": "zone-boundary point k = (0.5, 0.5, −0.5)", "least_direct_gap_eV": 1.87, "least_direct_gap_at": "zone-boundary point k = (0, 1, 0)", "band_gap_with_spin_orbit_eV": null}, "structure": {"cell": {"a": 6.922, "b": 11.965, "c": 6.951, "beta": 109.38}, "sites": [["Na", "4g", 0, 0.1685, 0], ["Y", "4h", 0, 0.3346, 0.5], ["Pa", "2c", 0, 0, 0.5], ["S", "4i", 0.2531, 0, 0.2729], ["S", "8j", 0.2393, 0.1679, 0.7263]], "relaxed_in": "r²SCAN+rVV10", "starting_structure": "a calculated one from the Alexandria database"}, "ground_state": {"method": "r²SCAN+rVV10", "program": "dft", "energy_above_hull_meV_per_atom": 46, "band_gap_eV": 0.56, "band_gap_with_spin_orbit_eV": 0.43, "magnetic_order": "ferromagnetic", "kind_of_order_is_decided_in_this_method": false}, "notes_on_the_results": {"notes": ["Both edges belong to the majority spin.", "HSE06 with spin–orbit coupling isn't set up here for magnets. The change that the coupling makes in r²SCAN+rVV10 would leave a gap of 1.72 eV, but what it does to this partly filled shell there needn't hold in HSE06.", "The remaining notes are on the crystal's structure and ground state.", "The ground state's moments on protactinium are the spins alone, without the orbital moments that spin–orbit coupling brings. The real moments on protactinium, and their order, may be quite different, or they may vanish.", "The magnetic order is undecided, since the lowest states are too close to rank with confidence.", "The gap depends on the order: in r²SCAN+rVV10 and on the same k-points, another state, with opposed spins and no net moment, has a gap that is 0.06 eV wider."]}, "run_times": {"this_property": ["HSE06 single point with band energies, 2 runs (11 atoms, 3×3×3 k-mesh, bands at 5 k-points, spin-polarised): 75 s to 1.8 min each on 16 vCPUs (AMD EPYC).", "PBEsol+U single point, 3 runs (11 atoms, 12 k-points, spin-polarised): 7 to 47 s each on 4 vCPUs (Intel Xeon), summing to 1.7 min.", "PBEsol+U search for the lowest filling of the orbitals (11 atoms, 12 k-points, spin-polarised, light settings): 72 s on 4 vCPUs (Intel Xeon).", "Together these used 60 vCPU-minutes."]}}